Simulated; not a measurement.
{"material": "amorphous SiO₂", "defect": "Rh in place of Si", "method": "These results are calculated by density functional theory, in the hybrid HSE06 unless a key names another functional. The film is modelled by 6 periodic cells, with no surface, which were chosen from 12 for a low energy, a wide gap and few dangling bonds. First the learned potential PET-MAD-S 1.6 quenched them from the melt at about 80 K/ps, with springs to keep hot anions from pairing. r²SCAN then aged each by keeping whichever of over 100 local disturbances lowered it, and r²SCAN+rVV10 relaxed it to zero stress. Plain r²SCAN then relaxed its atoms once more. Each site is a random Si atom of a cell. The film only relaxes about the defect, and isn't melted or annealed with it, so an impurity that was there during growth may be bonded otherwise. Our plane-wave PAW DFT code relaxed each charge at fixed volume and spin, first in r²SCAN (500 eV) from distorted starts and from the neighbouring charges' structures, and then in HSE06 (450 eV) from the best of those, at the k-point (¼, ¼, ¼), with Γ too for the band edges. Spin–orbit coupling and zero-point motion are left out. Charged cells have Kumagai and Oba's correction, and vertical levels that of Gake et al., both in our own code, with the film's dielectric constants from perturbation theory in r²SCAN, at Γ in one to three of its cells.", "known_error": "In our tests, mostly on vacancies, H and main-group guests in oxides and nitrides, a site's thermodynamic level in HSE06 moved by 0.05 eV in VASP at the same structures (root mean square), by 0.2 in a cell four times as large, and by 0.2 with 60% more starts, which moved a mean of six sites by 0.1. Most hardly moved, and a few by 1 eV or more. Those starts moved HSE06's vertical levels by 0.4 eV, and formation energies in both HSE06 and r²SCAN by 0.2, apart from two sites in Si₃N₄. Where we compared them, HSE06's gaps of such cells lay from about 1.5 eV under measured ones (SiO₂ and AlN) to about 1 over (Nb₂O₅), so whether a level near an edge is in a real film's gap isn't settled.", "check_against_measurements": "In HSE06, eleven vertical levels in amorphous oxides were 0.9 eV from measured absorption, photoemission and detrapping energies (root mean square), which misses our bar of 0.6, though an absorption also has the attraction that these leave out. The error in a change was 1.2 eV, against 2.1 for predicting none. HSE06's thermodynamic levels in two silicate glasses failed against redox potentials in melts: under 80% of pairs were in order, and changes were worse than predicting none. A melt compensates each charge and these cells don't, and the errors follow the defect's charge, by about 1 eV for each unit.", "warnings": ["Some of these results are doubtful; see the notes after them."], "definitions": "A level is the Fermi level at which two relaxed charges are equal in energy, whatever barrier lies between them. A vertical level keeps the atoms of its first charge, and has no attraction between electron and hole. Each method's edges are its own highest filled and lowest empty levels of the same cell with nothing added. They can be tail states, and they and the film's own traps can lie on the miscoordinated atoms that a fast quench leaves. U is the level at which a charge gains an electron less that at which it loses one. It is given only at sites where every carrier is on or beside the defect, and the spin on the Rh changes in both steps with no bond between anions made or broken, so its mean needn't be the difference of the mean levels. A carrier counts as spread if under about half of it lies in a sphere of 15 atoms' volume. So small a cell can't hold a shallow, hydrogen-like state. A state with no unpaired electron is spin-restricted. Each method has its own state of each charge, which is the lowest that it found, except that one with a spread carrier has to be 0.7 eV lower to count, and one with a carrier trapped elsewhere 0.5 eV. Charges that weren't tried can be lower, as the film itself can trap further carriers. A bond is any contact within 0.45 Å of the covalent radii's sum that no third atom bridges at over 80°. Formation energies have the Fermi level at the method's own valence edge, and exchange atoms with fcc Rh and Si. They leave out what the glass itself gained, where undoing the defect shows a gain. If the Rh held all the change, its formal valence would be the charge plus 4. An atom's spin or share is that in its Voronoi cell.", "charges_tried": ["+1", "0", "−1", "−2"], "charges_left_out_as_too_large_for_the_cell": ["−3"], "site": "1 of 6", "place_angstrom": [8.03, 9.31, 5.59], "bonds_of_the_Si_that_was_there_in_r2scan": "O at 1.60, O at 1.61, O at 1.61, O at 1.62 Å", "the_host_cells_atoms_by_number_of_bonds_in_r2scan": {"O": {"2": 72}, "Si": {"4": 36}}, "structure_before_relaxing_made_from_the_r2scan_host": {"lattice_angstrom": [[11.376, -0.183, 0.083], [-0.183, 11.779, 0.377], [0.083, 0.377, 11.96]], "positions_angstrom": {"O1": [1.97, 9.82, 11.91], "O2": [2.3, 9.64, 4.19], "O3": [10.48, 2.21, 10.49], "O4": [1.3, 4.61, 3.98], "O5": [5.87, 3.27, 6.01], "O6": [4.55, 8.43, 3.78], "O7": [4.61, 11.02, 4.01], "O8": [11.03, 9.3, 10.87], "O9": [1.16, 7.24, 3.78], "O10": [1.61, 10.75, 9.49], "O11": [3.93, 6.27, 11.7], "O12": [4.97, 10.13, 6.44], "O13": [10.45, 5.49, 7.13], "O14": [9.49, 6.19, 12.12], "O15": [6.29, 6.56, 4.25], "O16": [8.74, 8.62, 4.32], "O17": [3.85, 6.69, 9.14], "O18": [0.23, 9.35, 2.57], "O19": [5.28, 1.68, 1.22], "O20": [6.49, 10.69, 10.13], "O21": [9.2, 9.83, 6.56], "O22": [8.81, 4.47, 2.39], "O23": [4.32, 10.02, 8.95], "O24": [0.41, 2.1, 4.07], "O25": [6.4, 5.69, 6.76], "O26": [2.71, 11.08, 7.15], "O27": [5.01, 6.68, 1.91], "O28": [6.47, 3.86, 8.61], "O29": [10.86, 10.85, 0.69], "O30": [0.01, 9.15, 5.22], "O31": [6.12, 5.9, 10.27], "O32": [1.33, 6.48, 8.06], "O33": [1.57, 1.25, 7.79], "O34": [4.58, 4.18, 1.63], "O35": [8.68, 10.7, 11.4], "O36": [2.53, 0.57, 12.23], "O37": [7.26, 2.81, 3.79], "O38": [0.4, 1.68, 1.44], "O39": [8.39, 0.94, 9.36], "O40": [8.34, 3.88, 6.79], "O41": [9.13, 7.06, 2.36], "O42": [0.98, 3.34, 6.29], "O43": [11.14, 4.56, 11.08], "O44": [3.51, 9.99, 1.9], "O45": [5.22, 8.38, 10.73], "O46": [10.27, 3.97, 5.01], "O47": [10.62, 11.44, 3.35], "O48": [2.98, 8.46, 7.41], "O49": [6.85, 8.41, 2.46], "O50": [8.49, 4.7, 10.19], "O51": [8.59, 6.02, 5.35], "O52": [1.84, 8.19, 9.87], "O53": [10.85, 8.11, 7.69], "O54": [10.34, 6.46, 9.56], "O55": [6.0, 0.86, 5.24], "O56": [10.48, 1.89, 7.87], "O57": [2.49, 5.82, 1.98], "O58": [6.36, 3.37, 11.1], "O59": [7.77, 2.43, 1.17], "O60": [2.82, 2.29, 1.79], "O61": [9.56, 1.97, 2.91], "O62": [0.11, 10.85, 7.28], "O63": [9.08, 9.69, 2.03], "O64": [10.58, 11.65, 9.97], "O65": [0.95, 3.55, 8.92], "O66": [7.04, 0.82, 11.59], "O67": [11.23, 5.51, 2.11], "O68": [4.67, 2.54, 3.69], "O69": [4.29, 10.86, 11.42], "O70": [7.08, 10.49, 5.05], "O71": [1.66, 2.88, 11.32], "O72": [7.17, 8.11, 6.27], "Si73": [8.43, 8.43, 2.76], "Si74": [10.99, 1.27, 2.9], "Si75": [2.52, 7.44, 8.6], "Si76": [9.83, 5.47, 10.72], "Si77": [10.29, 10.69, 11.25], "Si78": [1.83, 1.63, 0.7], "Si79": [5.08, 9.95, 10.34], "Si80": [6.75, 4.14, 7.05], "Si81": [5.96, 2.37, 4.67], "Si82": [9.43, 4.84, 6.08], "Si83": [3.73, 9.78, 3.46], "Si84": [5.6, 11.08, 5.29], "Si85": [8.33, 2.94, 2.59], "Si86": [7.11, 6.62, 5.65], "Si87": [11.09, 6.58, 8.14], "Si88": [2.96, 10.51, 0.49], "Si89": [1.41, 11.43, 8.04], "Si90": [4.35, 2.66, 2.11], "Si91": [10.75, 9.39, 6.72], "Si92": [0.4, 3.38, 10.44], "Si93": [3.75, 9.9, 7.46], "Si94": [4.8, 6.82, 10.46], "Si95": [0.4, 3.55, 4.8], "Si96": [1.25, 9.54, 10.5], "Si97": [0.92, 8.83, 3.95], "Si98": [9.98, 1.26, 9.28], "Si99": [6.57, 1.88, 0.26], "Si100": [9.66, 5.68, 1.75], "Si101": [1.19, 5.85, 2.94], "Si102": [0.66, 2.57, 7.66], "Si103": [5.67, 7.51, 3.1], "Si104": [7.53, 11.69, 10.82], "Si105": [10.56, 10.31, 2.19], "Si106": [3.94, 5.63, 1.33], "Si107": [6.88, 4.48, 10.05], "Rh108": [8.03, 9.31, 5.59]}}, "gap_in_hse06_ev": 7.56, "gap_in_r2scan_ev": 6.42, "levels": [{"charges": "+1/0", "above_valence_edge_in_hse06_ev": 1.77, "below_conduction_edge_in_hse06_ev": 5.79, "above_valence_edge_in_r2scan_ev": 1.18}, {"charges": "0/−1", "above_valence_edge_in_hse06_ev": 3.98, "below_conduction_edge_in_hse06_ev": 3.58, "above_valence_edge_in_r2scan_ev": 3.25}, {"charges": "−1/−2", "above_valence_edge_in_hse06_ev": 6.19, "below_conduction_edge_in_hse06_ev": 1.37, "above_valence_edge_in_r2scan_ev": 5.46}], "vertical_levels": [{"from_charge": "+1", "to_charge": "0", "above_valence_edge_in_hse06_ev": 3.2, "below_conduction_edge_in_hse06_ev": 4.37}, {"from_charge": "0", "to_charge": "+1", "above_valence_edge_in_hse06_ev": 0.48, "below_conduction_edge_in_hse06_ev": 7.08}, {"from_charge": "0", "to_charge": "−1", "above_valence_edge_in_hse06_ev": 5.27, "below_conduction_edge_in_hse06_ev": 2.3}, {"from_charge": "−1", "to_charge": "0", "above_valence_edge_in_hse06_ev": 2.53, "below_conduction_edge_in_hse06_ev": 5.04}, {"from_charge": "−1", "to_charge": "−2", "above_valence_edge_in_hse06_ev": 7.5, "below_conduction_edge_in_hse06_ev": 0.06}, {"from_charge": "−2", "to_charge": "−1", "above_valence_edge_in_hse06_ev": 4.98, "below_conduction_edge_in_hse06_ev": 2.58}], "u_by_charge_in_hse06_ev": {"0": 2.21, "−1": 2.21}, "states_in_hse06": [{"charge": "+1", "unpaired_electrons": 0, "carriers": "on or beside the defect", "lowest_of_the_charges_tried_at_fermi_levels": "below 1.77 eV", "formation_energy_in_r2scan_ev": 8.35, "correction_included_in_hse06_ev": 0.55, "bonds_of_the_added_Rh": "O at 1.77, O at 1.78, O at 1.79, O at 1.87 Å", "other_minima": [{"uncorrected_energy_over_this_in_hse06_ev": 0.7, "unpaired_electrons": 2}], "unpaired_electrons_tried_in_either_method": [0, 2, 4], "starts": {"HSE06": 6, "r²SCAN": 14}, "largest_force_ev_per_angstrom": 0.016, "relaxed_positions_of_atoms_that_moved_over_0.15_angstrom": {"O5": [5.95, 3.14, 6.05], "O7": [4.31, 11.11, 4.08], "O16": [8.48, 8.3, 4.48], "O21": [9.21, 10.0, 6.65], "O27": [4.81, 6.74, 1.94], "O30": [-0.15, 9.05, 5.15], "O51": [8.53, 5.86, 5.26], "O55": [6.12, 0.82, 5.12], "O57": [2.39, 5.73, 1.91], "O62": [0.2, 10.87, 7.11], "O63": [8.96, 9.76, 2.32], "O70": [6.84, 10.37, 4.6], "O72": [7.0, 7.93, 6.43], "Si83": [3.58, 9.8, 3.45], "Si84": [5.45, 11.13, 5.19], "Si86": [7.07, 6.47, 5.54], "Rh108": [7.76, 9.4, 5.81]}}, {"charge": "0", "unpaired_electrons": 1, "carriers": "on or beside the defect", "lowest_of_the_charges_tried_at_fermi_levels": "above 1.77 eV and below 3.98 eV", "formation_energy_in_r2scan_ev": 9.53, "bonds_of_the_added_Rh": "O at 1.83, O at 1.86, O at 1.88, O at 1.88 Å", "atoms_with_most_spin": [{"atom": "Rh108", "spin": 0.63}, {"atom": "O21", "spin": 0.14, "from_the_added_atom_angstrom": 1.9, "bonds": "Si at 1.62, Rh at 1.86 Å"}, {"atom": "O72", "spin": 0.11, "from_the_added_atom_angstrom": 1.8, "bonds": "Si at 1.65, Rh at 1.83 Å"}, {"atom": "O70", "spin": 0.11, "from_the_added_atom_angstrom": 1.9, "bonds": "Si at 1.63, Rh at 1.88 Å"}], "other_minima": [{"uncorrected_energy_over_this_in_hse06_ev": 0.81, "unpaired_electrons": 3}], "unpaired_electrons_tried_in_either_method": [1, 3, 5], "starts": {"HSE06": 2, "r²SCAN": 17}, "largest_force_ev_per_angstrom": 0.028, "relaxed_positions_of_atoms_that_moved_over_0.15_angstrom": {"O2": [2.06, 9.61, 4.17], "O6": [4.43, 8.59, 3.83], "O7": [4.15, 11.17, 4.11], "O13": [10.49, 5.61, 7.04], "O15": [6.16, 6.7, 4.32], "O16": [8.4, 8.38, 4.41], "O18": [-0.02, 9.29, 2.61], "O21": [9.22, 9.82, 6.9], "O22": [8.64, 4.56, 2.32], "O27": [4.72, 6.7, 2.09], "O29": [10.73, 10.77, 0.75], "O30": [-0.22, 9.04, 5.22], "O41": [9.0, 7.16, 2.28], "O44": [3.36, 10.04, 1.9], "O49": [6.65, 8.38, 2.35], "O53": [11.04, 8.16, 7.78], "O57": [2.29, 5.74, 1.88], "O61": [9.66, 2.15, 2.84], "O62": [0.21, 10.87, 7.14], "O63": [8.85, 9.81, 2.23], "O67": [11.07, 5.52, 2.15], "O70": [6.69, 10.41, 4.47], "O72": [7.13, 8.04, 6.52], "Si73": [8.2, 8.45, 2.8], "Si83": [3.49, 9.85, 3.48], "Si84": [5.39, 11.13, 5.14], "Si97": [0.71, 8.76, 3.95], "Si100": [9.53, 5.77, 1.72], "Si103": [5.49, 7.59, 3.15], "Si105": [10.37, 10.32, 2.27], "Rh108": [7.79, 9.57, 5.74]}}, {"charge": "−1", "unpaired_electrons": 2, "carriers": "on or beside the defect", "lowest_of_the_charges_tried_at_fermi_levels": "above 3.98 eV and below 6.19 eV", "formation_energy_in_r2scan_ev": 12.79, "correction_included_in_hse06_ev": 0.3, "bonds_of_the_added_Rh": "O at 1.85, O at 1.89, O at 1.95, O at 2.18 Å", "atoms_with_most_spin": [{"atom": "Rh108", "spin": 1.46}, {"atom": "O72", "spin": 0.14, "from_the_added_atom_angstrom": 1.9, "bonds": "Si at 1.68, Rh at 1.85 Å"}, {"atom": "O21", "spin": 0.13, "from_the_added_atom_angstrom": 1.9, "bonds": "Si at 1.59, Rh at 1.89 Å"}, {"atom": "O16", "spin": 0.11, "from_the_added_atom_angstrom": 2.2, "bonds": "Si at 1.60, Si at 1.84, Rh at 2.18 Å"}], "other_minima": [{"uncorrected_energy_over_this_in_hse06_ev": 0.02, "unpaired_electrons": 0}, {"uncorrected_energy_over_this_in_hse06_ev": 0.82, "unpaired_electrons": 4}], "unpaired_electrons_tried_in_either_method": [0, 2, 4], "starts": {"HSE06": 3, "r²SCAN": 20}, "largest_force_ev_per_angstrom": 0.018, "relaxed_positions_of_atoms_that_moved_over_0.15_angstrom": {"O2": [2.09, 9.55, 4.24], "O5": [5.96, 3.39, 5.93], "O6": [4.47, 8.62, 3.8], "O7": [4.13, 11.2, 4.17], "O9": [1.02, 7.17, 3.78], "O15": [6.17, 6.67, 4.26], "O16": [8.18, 8.18, 4.41], "O18": [0.03, 9.29, 2.64], "O21": [9.32, 9.93, 7.05], "O22": [8.63, 4.55, 2.34], "O25": [6.59, 5.86, 6.56], "O26": [2.88, 11.17, 7.26], "O27": [4.67, 6.73, 2.07], "O28": [6.43, 4.06, 8.49], "O29": [10.69, 10.72, 0.79], "O30": [-0.25, 9.06, 5.23], "O34": [4.45, 4.22, 1.55], "O36": [2.52, 0.59, 12.07], "O41": [9.04, 7.16, 2.2], "O44": [3.31, 10.1, 1.96], "O49": [6.66, 8.34, 2.26], "O51": [8.71, 6.02, 5.25], "O53": [11.11, 8.12, 7.77], "O57": [2.26, 5.75, 1.87], "O58": [6.41, 3.29, 10.94], "O61": [9.65, 2.13, 2.77], "O62": [0.35, 10.83, 7.14], "O63": [8.86, 9.75, 2.38], "O67": [11.06, 5.47, 2.16], "O70": [6.7, 10.54, 4.51], "O72": [7.11, 8.18, 6.53], "Si73": [8.17, 8.36, 2.83], "Si80": [6.81, 4.34, 6.94], "Si83": [3.5, 9.86, 3.53], "Si84": [5.4, 11.18, 5.18], "Si86": [7.32, 6.92, 5.44], "Si97": [0.72, 8.75, 3.99], "Si100": [9.53, 5.74, 1.71], "Si101": [1.04, 5.8, 2.92], "Si103": [5.5, 7.59, 3.12], "Si105": [10.37, 10.27, 2.32], "Si106": [3.77, 5.66, 1.32], "Rh108": [7.84, 9.75, 5.89]}}, {"charge": "−2", "unpaired_electrons": 1, "carriers": "on or beside the defect", "lowest_of_the_charges_tried_at_fermi_levels": "above 6.19 eV", "formation_energy_in_r2scan_ev": 18.25, "correction_included_in_hse06_ev": 1.46, "bonds_of_the_added_Rh": "O at 1.95, O at 1.98, O at 2.04, O at 2.27 Å", "atoms_with_most_spin": [{"atom": "Rh108", "spin": 0.85}], "other_minima": [{"uncorrected_energy_over_this_in_hse06_ev": 0.07, "unpaired_electrons": 3}], "unpaired_electrons_tried_in_either_method": [1, 3], "starts": {"HSE06": 2, "r²SCAN": 18}, "largest_force_ev_per_angstrom": 0.034, "relaxed_positions_of_atoms_that_moved_over_0.15_angstrom": {"O2": [2.01, 9.62, 4.24], "O5": [6.01, 3.37, 5.93], "O6": [4.36, 8.61, 3.79], "O7": [4.09, 11.21, 4.2], "O9": [1.01, 7.21, 3.81], "O13": [10.61, 5.58, 7.03], "O15": [6.15, 6.73, 4.31], "O16": [8.19, 8.21, 4.39], "O18": [-0.06, 9.29, 2.68], "O21": [9.25, 9.62, 7.3], "O22": [8.6, 4.59, 2.32], "O25": [6.57, 5.89, 6.57], "O27": [4.65, 6.69, 2.14], "O28": [6.43, 4.08, 8.49], "O29": [10.68, 10.7, 0.8], "O30": [-0.3, 9.06, 5.29], "O31": [6.13, 5.87, 10.43], "O32": [1.48, 6.34, 8.15], "O34": [4.38, 4.21, 1.55], "O36": [2.52, 0.6, 12.01], "O40": [8.42, 4.01, 6.87], "O41": [8.95, 7.22, 2.11], "O44": [3.25, 10.15, 1.97], "O47": [10.45, 11.51, 3.37], "O49": [6.58, 8.37, 2.27], "O53": [11.34, 8.12, 7.79], "O57": [2.22, 5.78, 1.87], "O58": [6.42, 3.28, 10.92], "O61": [9.67, 2.2, 2.72], "O62": [0.23, 10.87, 7.14], "O63": [8.79, 9.78, 2.33], "O67": [11.02, 5.55, 2.18], "O70": [6.66, 10.51, 4.38], "O72": [7.12, 8.25, 6.55], "Si73": [8.1, 8.41, 2.82], "Si80": [6.82, 4.37, 6.93], "Si83": [3.44, 9.9, 3.55], "Si84": [5.44, 11.14, 5.14], "Si86": [7.31, 7.04, 5.49], "Si87": [11.27, 6.56, 8.12], "Si91": [10.73, 9.34, 6.9], "Si97": [0.65, 8.78, 4.04], "Si100": [9.49, 5.79, 1.69], "Si101": [1.01, 5.85, 2.93], "Si103": [5.46, 7.62, 3.17], "Si105": [10.3, 10.28, 2.32], "Si106": [3.74, 5.67, 1.35], "Rh108": [7.91, 9.9, 5.87]}}], "notes_on_the_results": {"warnings": ["HSE06 often shares a hole between two O in silica, as at five of our six sites of Al there, where spin resonance finds it on one."]}}